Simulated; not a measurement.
{"formula": "LiCrBr4", "space_group": "P2/m", "property": "effective masses", "method": {"name": "r²SCAN+U+rVV10 without spin–orbit coupling or phonons, as the bare bands' conductivity masses, averaged over each edge's carriers at 300 K", "program": "The DFT code and BoltzTraP2 26.3.1", "known_error": "We have no test on magnets, whose masses depend strongly on the functional and the U."}, "notes": ["The layers lie in the bc plane.", "A carrier's mass is the harmonic mean over directions.", "The distance to the next band is the least at one k-point, among the states within 0.1 eV of the edge.", "The moments are held in their order, which a real crystal may have lost at 300 K. Another order, even of nearly the same energy, can halve or double a heavy mass.", "Values are capped at 50 mₑ. A heavier mass is only rough, and the interpolation's noise can make it far too light.", "These masses can depend strongly on the U, and with the same U two codes differed by a quarter in one of our tests. Real carriers in such a crystal may hop as small polarons, which are left out.", "The remaining notes are on the crystal's structure and ground state.", "In our tests on five chlorides and bromides, the gap in r²SCAN with a U was up to 1.5 eV too narrow.", "r²SCAN+U+rVV10 can choose the wrong magnetic order, or give one to a crystal that really has none."], "structure": {"cell": {"a": 6.07, "b": 3.701, "c": 6.519, "beta": 89.93}, "sites": [["Li", "1a", 0, 0, 0], ["Cr", "1f", 0, 0.5, 0.5], ["Br", "2m", 0.2369, 0, 0.3475], ["Br", "2n", 0.2382, 0.5, 0.8127]], "relaxed_in": "r²SCAN+U+rVV10 (U = 1 eV on Cr)", "starting_structure": "a calculated one from the Alexandria database"}, "values": {"electron_mass_mₑ": 2.8, "electron_masses_by_direction_mₑ": {"along b": 0.94, "along a": "over 50", "along c": "over 50"}, "electron_mass_within_layers_mₑ": 1.9, "electron_density_of_states_mass_mₑ": 9.5, "effective_density_of_conduction_states_at_300_K_per_cm3": 7.3e+20, "distance_to_the_next_conduction_band_of_its_spin_eV": 0.34, "hole_mass_mₑ": 1.7, "hole_masses_by_direction_mₑ": {"along b": 0.59, "at 20° from a": 31, "at 20° from the normal to the ab plane": "over 50"}, "hole_mass_within_layers_mₑ": 1.2, "hole_density_of_states_mass_mₑ": 3.8, "effective_density_of_valence_states_at_300_K_per_cm3": 1.9e+20, "distance_to_the_next_valence_band_of_its_spin_eV": 0.08}, "ground_state": {"method": "r²SCAN+U+rVV10", "program": "dft", "energy_above_hull_meV_per_atom": 23, "magnetic_order": "antiferromagnetic"}, "notes_on_the_results": {"notes": ["Electrons: 0.94 mₑ along b, 76 along a and 110 along c, with a harmonic mean of 2.76. Within the layers the mass runs from 0.94 mₑ along b to 110 along c, with a harmonic mean of 1.86, or 1.84 with the heavier counted as 50. Their density-of-states mass, with all bands and valleys, is 9.49 mₑ. At the edge's own wavevector, the next band of its spin lies 0.52 eV higher. Among the states within 0.1 eV of the edge, that vertical distance falls to about 0.34 eV.", "Holes: 0.59 mₑ along b, 30.8 at 20° from a and 54 at 20° from the normal to the ab plane, with a harmonic mean of 1.73. Within the layers the mass runs from 0.59 mₑ along b to 49.8 along c, with a harmonic mean of 1.17. Their density-of-states mass, with all bands and valleys, is 3.85 mₑ. At the edge's own wavevector, the next band of its spin lies 0.14 eV lower. Among the states within 0.1 eV of the edge, that vertical distance falls to about 0.08 eV.", "The magnetic cell is twice as large as the crystal's primitive cell. That folds the bands, so the next band can be the same one, brought from another wavevector."]}, "run_times": {"this_property": ["r²SCAN+U+rVV10 single point with band energies, 6 runs (12 atoms, 120 k-points, spin-polarised): from 18 s (bands at 1 k-point) to 57 s (bands at 320 k-points) on 16 vCPUs (Intel Xeon), summing to 3.8 min.", "BoltzTraP2, band interpolation and Boltzmann transport (12 atoms, 14 bands, 555 irreducible k-points): 8 s on 4 vCPUs (AMD EPYC).", "Together these used 61 vCPU-minutes."]}}